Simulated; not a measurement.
{"material": "amorphous SiO₂/largely crystalline HfO₂ with an oxide layer of Gd, at 10.9×10¹⁴ cations/cm²", "family": "thinner and thicker dipole layers between amorphous silica and largely crystalline hafnia", "design": {"dopant": "Gd", "codopant": null, "share": 50, "cations": 12}, "added_cations_1e14_per_cm2": {"Gd": 10.88}, "method": "Learned potentials made this structure. NEP89 quenched the two films, and PET-MAD relaxed them, and then, with every mass set to 25 u, melted the middle of the stack at 5000 K, held it at 3200 K for 4.5 ps, cooled it to 1400 K in 9 ps and then to 100 K, and relaxed it. r²SCAN in VASP at 420 eV (PAW, Γ point, dipole correction) then relaxed it for up to 12 steps, towards 0.12 eV/Å. Atoms tagged 0 stayed where the potentials put them, and those tagged 2 moved as one body. A threshold shift is the vacuum step of a blank, which is the same stack with a layer of HfO₂, less this stack's. The learned potential is poor for open 4f shells, so it melted Y in place of Gd, and only the DFT relaxation tells the two apart. There Gd is trivalent, with its 4f electrons held in the core, so their levels are left out of the gap. Our DFT code has no PAW file of Eu, Gd or Yb with 4f in the core, so VASP calculated these cells. The undoped ones are our DFT code's. The blank's layer has as many cations as this one. What HSE06 adds to the blank is taken from a blank with eight. No cell was tested for whether bonds still join the silica to the hafnia.", "check_against_measurements": "At this dose the method failed its check. With La, Al and Y, mean shifts from the blank were 0.37 V off, where predicting no shift gives 0.29, though the three came out in the measured order. From the stack with no layer, which wasn't the check's zero, they were 0.20 V off. The measured values were interpolated or scaled from other doses, and the other elements and quantities are unchecked at this one. Measured with Gd alone, in other stacks: about −0.35 V from a cap of unknown dose, though +0.11 V without the gate's silicon overlayer (Caraveo-Frescas et al., Applied Physics Letters, 2012).", "limits": "There is no silicon channel, gate metal or fixed charge, and the layer was put at the interface by hand. The potentials have no explicit long-range electrostatics. PET-MAD's energies favour large dipoles more than r²SCAN's do, so it probably exaggerates differences between layers. The slab's free faces can set its gap. The melt's height is fixed by an assumed volume for each oxide, which the added thickness mostly repeats.", "note": "This is one small glass. Its step scatters from glass to glass by 0.6 to 1.2 V, depending on the layer, so only the mean of many is a prediction. A state's shares are of its weight inside VASP's PAW spheres, and another division would give other shares.", "zero_of_the_shifts": "The blank only adds HfO₂ to HfO₂, which should shift nothing, yet its vacuum step lies 0.41 ± 0.05 V from that of the stack with no layer, for an unknown cause. So the zero of these shifts is unsure by about that much, and those from the blank were mostly more negative than the measured ones.", "threshold_shift_of_all_cells_V": {"mean": -0.701, "standard_error": 0.078, "cells": 128, "mean_from_the_stack_with_no_layer": -0.291}, "r2SCAN": {"vacuum_step_hafnia_less_silica_eV": -1.131, "slab_gap_eV": 4.264, "highest_filled_state_shares": {"O": 0.93, "Si": 0.01, "Hf": 0.0, "Gd": 0.06}, "lowest_empty_state_shares": {"O": 0.13, "Si": 0.0, "Hf": 0.82, "Gd": 0.05}, "threshold_shift_V": 0.074, "largest_force_left_eV_per_angstrom": 0.086, "dopants": {"Gd": {"effective_coordination_number": 5.91, "oxygen_bond_angstrom": 2.32, "share_of_its_oxygens_on_Si": 0.32, "share_of_its_oxygens_on_Hf": 0.76}}, "Si_O_Si_bridges": 41, "oxygens_on_one_Si": 14, "O_O_bonds": 0}, "structure_from_the_learned_potentials": {"cell_angstrom": [10.5, 10.5, 30.0], "elements": "O Si O O Si O O O Si O O O Si Si O O Si O O Si Si Si O O O O O O O Si Si O O Si O Si Si O Si O O O O O O O Si O O Si O Si O Si O Si O O O Si O O O Si O O Si Si O O O O O O Hf O O Hf O Hf O Hf O O Hf O O O O O O Hf O O Hf Hf O O Hf O Hf O O O O O O Hf Hf Hf O Hf O Hf Hf O Hf O O O O Hf O O O Hf Hf O O Hf O O O Hf O O Hf O O O Hf O O O Gd O Gd O O O O O O O O O O O Gd Gd Gd O O O Gd Gd Gd O Gd Gd O Gd Gd O", "tags": "111010011110011110000000011011011100110100001000111110100110100100001011222122221211212122112121111122112111112221121122112212211222121112221221111111111111111111111111111111", "positions_angstrom": [[1.324, 10.422, 18.856], [9.352, 9.654, 12.218], [5.963, 6.171, 9.147], [5.727, 4.44, 7.348], [2.754, 8.228, 10.856], [9.86, 3.636, 5.948], [4.069, 10.345, 7.687], [7.916, 6.739, 12.934], [4.271, 3.903, 12.623], [6.968, 3.925, 9.776], [2.447, 9.744, 11.335], [3.89, 1.062, 5.344], [5.192, 7.603, 6.132], [5.648, 1.443, 11.179], [1.05, 5.47, 10.412], [3.238, 5.738, 9.07], [1.727, 6.326, 9.217], [2.062, 2.992, 5.697], [9.553, 6.292, 6.106], [6.739, 4.906, 8.506], [4.602, 10.347, 6.142], [10.162, 10.208, 6.574], [0.714, 2.523, 7.885], [4.682, 3.587, 5.26], [3.867, 2.398, 7.603], [7.751, 9.338, 12.599], [2.045, 1.521, 12.355], [0.279, 1.008, 5.777], [8.967, 2.299, 9.352], [8.474, 8.634, 9.473], [3.622, 2.554, 5.983], [1.709, 7.894, 9.658], [5.326, 0.225, 12.162], [7.074, 7.891, 12.092], [6.201, 0.14, 6.309], [4.479, 6.776, 8.976], [1.429, 0.574, 17.342], [0.592, 1.267, 10.314], [4.22, 1.172, 8.629], [3.038, 1.181, 9.73], [7.399, 4.626, 5.372], [4.439, 8.884, 5.434], [8.222, 4.952, 7.819], [5.248, 6.187, 5.338], [5.54, 1.263, 9.545], [1.017, 6.368, 7.814], [5.783, 4.693, 5.756], [9.318, 7.638, 8.442], [8.937, 3.725, 11.672], [1.832, 5.605, 11.845], [10.202, 8.669, 13.153], [2.037, 0.786, 10.914], [9.461, 0.666, 12.79], [8.778, 4.847, 6.273], [7.465, 7.84, 10.49], [7.301, 9.563, 6.812], [8.658, 9.953, 6.033], [1.229, 10.209, 16.046], [2.368, 7.162, 12.047], [10.303, 7.266, 7.198], [7.184, 1.92, 11.393], [10.142, 0.188, 8.128], [4.367, 7.405, 7.503], [8.072, 2.992, 10.522], [7.586, 9.566, 8.415], [0.325, 8.695, 6.544], [10.347, 1.604, 8.896], [0.586, 2.57, 6.269], [3.582, 3.455, 14.069], [6.732, 8.081, 6.41], [9.416, 9.449, 10.563], [4.201, 7.908, 10.146], [8.904, 9.301, 22.725], [5.404, 6.578, 22.924], [1.905, 8.052, 24.31], [2.842, 1.392, 17.48], [3.646, 1.656, 24.734], [0.151, 0.216, 23.204], [5.397, 4.049, 22.728], [0.151, 5.465, 23.211], [5.84, 2.346, 19.952], [5.406, 8.051, 24.315], [3.728, 5.315, 21.149], [3.314, 3.14, 19.731], [7.152, 0.214, 23.211], [5.691, 7.651, 17.178], [7.15, 1.654, 24.739], [5.461, 5.296, 18.836], [0.154, 9.347, 24.677], [1.902, 6.578, 22.922], [5.338, 2.359, 17.487], [10.187, 1.31, 19.544], [1.901, 1.328, 22.918], [4.593, 2.567, 11.74], [8.898, 2.801, 24.315], [1.849, 9.146, 20.415], [8.745, 10.463, 18.914], [0.137, 8.145, 19.999], [9.45, 3.564, 15.967], [0.6, 3.088, 19.929], [1.899, 2.8, 24.312], [7.157, 9.348, 24.688], [0.656, 3.055, 14.941], [1.944, 5.508, 18.944], [3.654, 6.908, 24.734], [8.656, 7.66, 17.09], [7.316, 8.208, 19.514], [5.344, 4.219, 20.49], [4.234, 1.387, 19.108], [2.079, 8.387, 15.608], [0.151, 1.653, 24.735], [3.652, 5.465, 23.209], [8.903, 6.578, 22.923], [7.158, 1.73, 18.252], [1.939, 4.489, 20.662], [8.901, 1.331, 22.922], [4.939, 3.405, 15.786], [3.614, 0.156, 20.715], [3.656, 9.35, 24.686], [0.155, 6.905, 24.738], [8.546, 2.474, 19.77], [8.747, 9.17, 20.504], [5.409, 9.298, 22.729], [5.402, 1.327, 22.925], [7.214, 10.307, 21.178], [8.905, 8.052, 24.312], [7.151, 5.463, 23.212], [0.146, 5.342, 21.152], [5.611, 4.684, 12.92], [3.651, 0.214, 23.208], [7.142, 4.096, 24.689], [1.908, 9.299, 22.725], [3.439, 8.06, 19.939], [5.398, 2.802, 24.314], [7.939, 3.328, 17.309], [0.078, 0.086, 21.085], [7.19, 9.065, 17.354], [8.893, 4.051, 22.731], [7.156, 6.904, 24.74], [1.899, 4.049, 22.728], [8.994, 4.34, 20.474], [0.144, 4.096, 24.685], [3.647, 4.099, 24.686], [8.516, 2.689, 14.367], [3.844, 0.81, 13.612], [7.157, 4.996, 21.06], [3.766, 6.632, 18.08], [0.582, 7.091, 15.445], [2.087, 7.972, 17.527], [3.686, 9.382, 14.693], [6.084, 4.967, 15.691], [5.71, 10.434, 18.641], [5.584, 7.814, 12.621], [3.325, 4.324, 16.622], [0.252, 1.749, 17.532], [8.971, 5.462, 18.887], [0.406, 4.765, 16.879], [5.556, 1.744, 14.668], [7.418, 0.632, 14.331], [9.07, 7.553, 14.695], [0.035, 2.566, 12.916], [8.765, 5.3, 15.254], [3.191, 4.732, 11.778], [0.912, 5.003, 13.003], [0.127, 6.764, 17.998], [7.205, 5.717, 17.485], [7.635, 4.604, 13.41], [7.535, 0.522, 16.646], [1.833, 3.456, 17.852], [5.186, 7.725, 14.712], [7.141, 8.887, 15.24], [5.449, 9.118, 20.451], [1.804, 5.062, 15.032], [3.32, 6.762, 15.372]]}, "structure_after_r2SCAN": {"cell_angstrom": [10.5, 10.5, 30.0], "elements": "O Si O O Si O O O Si O O O Si Si O O Si O O Si Si Si O O O O O O O Si Si O O Si O Si Si O Si O O O O O O O Si O O Si O Si O Si O Si O O O Si O O O Si O O Si Si O O O O O O Hf O O Hf O Hf O Hf O O Hf O O O O O O Hf O O Hf Hf O O Hf O Hf O O O O O O Hf Hf Hf O Hf O Hf Hf O Hf O O O O Hf O O O Hf Hf O O Hf O O O Hf O O Hf O O O Hf O O O Gd O Gd O O O O O O O O O O O Gd Gd Gd O O O Gd Gd Gd O Gd Gd O Gd Gd O", "tags": "111010011110011110000000011011011100110100001000111110100110100100001011222122221211212122112121111122112111112221121122112212211222121112221221111111111111111111111111111111", "positions_angstrom": [[1.582, 10.379, 18.621], [9.478, 9.64, 12.093], [5.964, 6.169, 9.15], [5.727, 4.44, 7.348], [2.772, 8.217, 10.847], [9.86, 3.636, 5.948], [4.069, 10.345, 7.687], [7.998, 6.742, 12.915], [4.388, 3.895, 12.504], [6.961, 3.9, 9.756], [2.448, 9.726, 11.323], [3.89, 1.062, 5.344], [5.192, 7.603, 6.132], [5.712, 1.406, 11.109], [1.055, 5.444, 10.379], [3.248, 5.727, 9.066], [1.736, 6.316, 9.201], [2.062, 2.992, 5.697], [9.553, 6.292, 6.106], [6.739, 4.906, 8.506], [4.602, 10.347, 6.142], [10.162, 10.208, 6.574], [0.714, 2.523, 7.885], [4.682, 3.587, 5.26], [3.867, 2.398, 7.603], [7.884, 9.322, 12.503], [2.152, 1.512, 12.338], [0.279, 1.008, 5.777], [8.956, 2.286, 9.303], [8.503, 8.649, 9.433], [3.622, 2.554, 5.983], [1.717, 7.877, 9.661], [5.367, 0.169, 12.053], [7.178, 7.878, 12.029], [6.201, 0.14, 6.309], [4.479, 6.776, 8.976], [1.671, 0.504, 17.102], [0.623, 1.306, 10.318], [4.22, 1.172, 8.629], [3.058, 1.159, 9.729], [7.399, 4.626, 5.372], [4.439, 8.884, 5.434], [8.222, 4.952, 7.819], [5.248, 6.187, 5.338], [5.581, 1.255, 9.482], [1.017, 6.368, 7.814], [5.783, 4.693, 5.756], [9.318, 7.638, 8.442], [8.984, 3.726, 11.592], [1.843, 5.58, 11.798], [10.382, 8.607, 12.905], [2.067, 0.773, 10.91], [9.602, 0.628, 12.716], [8.778, 4.847, 6.273], [7.561, 7.795, 10.446], [7.301, 9.563, 6.812], [8.658, 9.953, 6.033], [1.44, 10.138, 15.804], [2.422, 7.116, 12.022], [10.303, 7.266, 7.198], [7.248, 1.879, 11.36], [10.142, 0.188, 8.128], [4.367, 7.405, 7.503], [8.089, 2.988, 10.481], [7.586, 9.566, 8.415], [0.325, 8.695, 6.544], [10.347, 1.604, 8.896], [0.586, 2.57, 6.269], [3.808, 3.459, 13.998], [6.732, 8.081, 6.41], [9.467, 9.503, 10.449], [4.211, 7.92, 10.128], [9.228, 9.16, 22.449], [5.729, 6.437, 22.648], [2.23, 7.911, 24.034], [3.122, 1.271, 17.197], [3.971, 1.516, 24.458], [0.476, 0.075, 22.928], [5.722, 3.908, 22.451], [0.476, 5.324, 22.935], [6.115, 2.221, 19.722], [5.731, 7.911, 24.038], [4.048, 5.171, 20.889], [3.591, 2.993, 19.492], [7.477, 0.073, 22.935], [6.061, 7.613, 17.08], [7.475, 1.513, 24.463], [5.778, 5.134, 18.591], [0.479, 9.206, 24.401], [2.227, 6.437, 22.646], [5.606, 2.263, 17.283], [10.466, 1.208, 19.313], [2.226, 1.187, 22.642], [4.668, 2.546, 11.643], [9.223, 2.66, 24.039], [2.196, 9.048, 20.12], [9.038, 10.361, 18.676], [0.451, 8.073, 19.798], [9.712, 3.533, 15.851], [0.866, 2.98, 19.716], [2.223, 2.659, 24.035], [7.482, 9.207, 24.411], [0.924, 3.001, 14.838], [2.237, 5.402, 18.731], [3.979, 6.767, 24.458], [9.012, 7.669, 16.919], [7.695, 8.073, 19.305], [5.66, 4.096, 20.25], [4.527, 1.277, 18.85], [2.405, 8.35, 15.545], [0.476, 1.512, 24.459], [3.977, 5.324, 22.933], [9.228, 6.438, 22.647], [7.442, 1.671, 18.072], [2.253, 4.368, 20.418], [9.226, 1.19, 22.646], [5.212, 3.372, 15.646], [3.891, 0.025, 20.423], [3.981, 9.209, 24.409], [0.48, 6.765, 24.462], [8.832, 2.379, 19.531], [9.089, 9.075, 20.285], [5.734, 9.158, 22.453], [5.727, 1.186, 22.649], [7.542, 10.195, 20.92], [9.23, 7.911, 24.036], [7.476, 5.322, 22.936], [0.469, 5.225, 20.902], [5.716, 4.731, 12.672], [3.976, 0.073, 22.932], [7.467, 3.955, 24.412], [2.233, 9.158, 22.448], [3.743, 7.91, 19.766], [5.723, 2.661, 24.037], [8.16, 3.286, 17.122], [0.369, -0.01, 20.834], [7.551, 9.058, 17.195], [9.218, 3.91, 22.454], [7.481, 6.763, 24.463], [2.224, 3.908, 22.452], [9.323, 4.214, 20.247], [0.469, 3.955, 24.408], [3.972, 3.958, 24.409], [8.772, 2.694, 14.268], [3.971, 0.768, 13.586], [7.472, 4.862, 20.805], [4.069, 6.471, 17.81], [0.936, 7.068, 15.278], [2.37, 8.033, 17.467], [3.983, 9.305, 14.629], [6.329, 4.95, 15.428], [6.038, 10.352, 18.404], [5.681, 7.813, 12.517], [3.651, 4.301, 16.504], [0.486, 1.67, 17.306], [9.288, 5.346, 18.682], [0.687, 4.734, 16.691], [5.782, 1.767, 14.487], [7.651, 0.61, 14.195], [9.373, 7.522, 14.556], [0.156, 2.587, 12.802], [9.0, 5.283, 15.207], [3.176, 4.663, 11.771], [0.899, 5.02, 12.956], [0.426, 6.722, 17.856], [7.541, 5.714, 17.304], [7.723, 4.591, 13.379], [7.853, 0.512, 16.469], [2.103, 3.353, 17.629], [5.517, 7.625, 14.65], [7.438, 8.864, 15.128], [5.771, 8.935, 20.177], [2.071, 5.032, 14.88], [3.644, 6.725, 15.465]]}, "run_times": ["melt and quench of 2 cells with the learned potential PET-MAD, 64 runs (174 atoms): 2,160 to 6,438 s each on 4 vCPUs (AMD EPYC, Intel Xeon).", "r²SCAN relaxation in VASP, 128 runs (174 atoms): 1,332 to 7,507 s each on 16 vCPUs (AMD EPYC, Intel Xeon).", "HSE06 single point in VASP, 4 runs (174 atoms): 1,498 to 1,744 s each on 16 vCPUs (AMD EPYC)."]}